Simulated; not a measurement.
{"formula": "CaHfSi2O7", "space_group": "C2", "property": "lattice thermal conductivity", "of": {"temperature_K": 300}, "method": {"name": "the phonons' Boltzmann equation with three-phonon, four-phonon and isotope scattering, and wave-like tunnelling between branches, on forces from r²SCAN", "program": "The DFT code, phono3py 4.13 and FourPhonon 1.3, with our own scripts for the force constants", "known_error": "In our test of r²SCAN near 300 K on 44 crystals that are bonded in three dimensions, it lay typically 13% above single crystals' measured values and 50% above polycrystals', and one in ten was off by a factor of 2."}, "notes": ["The crystal is taken as perfectly ordered, and any mixing of its elements on one kind of site, as in a solid solution, would usually lower the conductivity, and greatly if their masses differ widely.", "The conductivity is a mean over directions, for the perfect lattice as it is at 0 K, whether or not that survives to this temperature.", "The force constants were fitted to the forces in 142 randomly displaced supercells, with Born charges found by perturbation theory with r²SCAN.", "The strongest bonds set the cubic forces' share, which says little of a loosely held atom.", "The carriers' medians are weighted by the heat that each mode carries, and that of the free path needn't be the product of the other two. These medians follow whichever modes still carry the heat, so more scattering can raise them.", "Branches are counted from the lowest at each wavevector.", "The phonons' mesh has 770 wavevectors, and a listed mode's share of the heat is that of all its equivalent wavevectors together. The modes nearest Γ also stand for the longer waves that the mesh misses, so their shares, and those of the lowest frequencies, depend on the mesh. The four-phonon rates are sampled at random, so the lifetime and share of a mode that is scattered mostly that way can be far off.", "Tunnelling between branches is in the conductivity, and is left out of the shares of the heat and of the medians.", "Wavevectors q are in the reciprocal axes of the conventional cell.", "The values leave out spin–orbit coupling.", "The remaining notes are on the crystal's structure and ground state.", "The gap in r²SCAN is typically 20 to 30% too narrow, by our tests."], "values": {"conductivity_W_per_m_K": 3.0, "conductivity_by_axis_W_per_m_K": {"a": 2.9, "b": 2.4, "c": 3.6}, "principal_conductivities_W_per_m_K": [2.4, 2.9, 3.6], "isotopically_pure_conductivity_W_per_m_K": 3.0, "conductivity_in_100_nm_grains_W_per_m_K": 2.4, "conductivity_by_axis_within_one_100_nm_grain_W_per_m_K": {"a": 2.4, "b": 1.9, "c": 2.8}, "frequency_below_which_heat_is_carried_in_100_nm_grains_cm-1": {"50%": 108, "90%": 411}, "percent_of_heat_by_the_lowest_three_branches_in_100_nm_grains": 52, "lattice_thermal_diffusivity_mm2_per_s": 1.3, "isochoric_heat_capacity_MJ_per_m3_K": 2.27, "heat_carriers": {"median_free_path_nm": 10, "median_speed_km_per_s": 3.1, "median_lifetime_ps": 2.9, "percent_of_heat_capacity_that_carries_half_the_heat": 1.1}, "frequency_below_which_heat_is_carried_cm-1": {"50%": 75, "90%": 358}, "percent_of_heat_by_frequency_cm-1": {"0 to 50": 30, "50 to 100": 27, "100 to 150": 12, "150 to 200": 4, "200 to 250": 8, "250 to 300": 4, "300 to 350": 4, "350 to 400": 2, "400 to 450": 2, "450 to 500": 2, "over 500": 5}, "percent_of_heat_by_branch": {"1": 22, "2": 26, "3": 13, "4": 7, "5": 1, "6": 1, "7 to 33": 29}, "modes_that_carry_the_most_heat": [{"branch": 2, "at": "q = (1/7, 0, −1/11)", "equivalent_wavevectors": 2, "frequency_cm-1": 30, "speed_km_per_s": 3.6, "lifetime_ps": 83, "percent_of_heat": 5.5}, {"branch": 3, "at": "q = (0, 1/5, 0)", "equivalent_wavevectors": 2, "frequency_cm-1": 50, "speed_km_per_s": 6.1, "lifetime_ps": 14, "percent_of_heat": 3.4}, {"branch": 1, "at": "q = (0, 1/5, 1/11)", "equivalent_wavevectors": 4, "frequency_cm-1": 32, "speed_km_per_s": 3.1, "lifetime_ps": 30, "percent_of_heat": 2.9}, {"branch": 2, "at": "q = (0, 0, 1/11)", "equivalent_wavevectors": 2, "frequency_cm-1": 30, "speed_km_per_s": 5.0, "lifetime_ps": 22, "percent_of_heat": 2.8}, {"branch": 2, "at": "q = (0, 1/5, 1/11)", "equivalent_wavevectors": 4, "frequency_cm-1": 38, "speed_km_per_s": 4.3, "lifetime_ps": 11, "percent_of_heat": 2.0}, {"branch": 3, "at": "q = (0, 0, 1/11)", "equivalent_wavevectors": 2, "frequency_cm-1": 46, "speed_km_per_s": 7.0, "lifetime_ps": 8.4, "percent_of_heat": 2.0}, {"branch": 1, "at": "q = (1/7, 1/5, 0)", "equivalent_wavevectors": 4, "frequency_cm-1": 33, "speed_km_per_s": 3.2, "lifetime_ps": 19, "percent_of_heat": 2.0}, {"branch": 1, "at": "q = (0, 1/5, 0)", "equivalent_wavevectors": 2, "frequency_cm-1": 24, "speed_km_per_s": 3.0, "lifetime_ps": 32, "percent_of_heat": 1.9}], "heat_capacity_weighted_anharmonic_linewidth_percent_of_frequency": 3.8, "cubic_forces_at_classical_thermal_displacements_percent_of_harmonic": 13, "four_phonon_percent_of_heat_carrying_phonons_scattering": 21, "tunnelling_percent_of_conductivity": 13}, "structure": {"cell": {"a": 6.847, "b": 8.626, "c": 4.679, "beta": 101.55}, "sites": [["Ca", "2a", 0, 0, 0], ["Hf", "2a", 0, 0.6081, 0], ["Si", "4c", 0.2127, 0.2841, 0.4188], ["O", "2b", 0, 0.2288, 0.5], ["O", "4c", 0.1249, 0.7915, 0.2793], ["O", "4c", 0.1874, 0.4464, 0.2377], ["O", "4c", 0.2336, 0.6452, 0.7883]], "relaxed_in": "r²SCAN", "starting_structure": "a calculated one from the Open Quantum Materials Database"}, "ground_state": {"method": "r²SCAN", "program": "dft", "energy_above_hull_meV_per_atom": 1, "magnetic_order": "none"}, "notes_on_the_results": {"notes": ["The direction of the lowest principal value lies along b.", "The conductivity would be 32% higher without four-phonon scattering, and unchanged in the relaxation-time approximation.", "Our own correction for the longest sound waves, which phono3py's mesh samples poorly, gives 12% of the conductivity.", "The grains' walls are taken to scatter every phonon. The conductivity in grains includes 0.38 W/(m K) of tunnelling, which was calculated again with the walls' scattering added to the modes' widths. The values by axis within one grain include tunnelling.", "Tunnelling isn't calculated again for the mean values without four-phonon scattering and with one isotope of each element, but is held at 0.38 W/(m K).", "By the fitted force constants, the lowest optical mode at Γ is 74 cm⁻¹, moving the atoms mostly along c, with 80% of its kinetic energy on Ca; and the lowest mode of the waves that double the cell, at q = (1/2, 1/2, 0), is 60 cm⁻¹, with 58% of its kinetic energy on Hf and 26% on O. A mode can be low because its atoms are heavy, so these shares needn't show which atom is held most loosely.", "A separate calculation of its harmonic spectrum, by frozen waves, found no imaginary mode at its own wavevectors."]}, "run_times": {"this_property": ["Drawing of randomly displaced supercells: 2 s on 4 vCPUs (AMD EPYC).", "r²SCAN single point, 54 runs: from 7 s (55 atoms, 2×2×2 k-mesh) to 28 s (55 atoms, 9 k-points) on 16 vCPUs (AMD EPYC), summing to 11 min.", "r²SCAN single point, 92 runs: from 10 s (33 atoms, 2×2×2 k-mesh) to 29 s (55 atoms, 6 k-points) on 4 vCPUs (AMD EPYC), summing to 27 min.", "r²SCAN DFPT permittivity and Born charges with their ground state (11 atoms, 75 k-points, further k-points of its own for the field's response): 10 s on 16 vCPUs (AMD EPYC).", "phono3py and FourPhonon, phonon Boltzmann transport with three-phonon scattering and randomly sampled four-phonon processes, after a fit of force constants to given forces (11 atoms, 770 three-phonon q-points): 6.7 min on 16 vCPUs (AMD EPYC).", "Together these used 6.5 vCPU-hours."]}}